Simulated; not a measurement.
{"formula": "Ba3Se4I2", "space_group": "C2/c", "property": "surface energy and band edges", "of": {"face": "(1 1 0)", "terminations": ["I, with I at 0.58 Å beneath it as cut", "Se, with Ba at 0.57 Å and BaI at 1.13 Å beneath it as cut"]}, "method": {"name": "r²SCAN+rVV10 on a slab", "program": "dft"}, "notes": ["The cut breaks 7.9 Ba–I (3.52 to 3.78 Å), 2.6 Ba–Se (3.23 Å) and 1.3 Se–Se (2.39 Å) bonds per nm², besides 1.3 Ba–I (4.11 Å) contacts, for the two new faces together.", "The slab's two sides differ, so its energy and stress are their means, and any pair of numbers is in the order of the terminations.", "The slab is bare and stoichiometric. A learned potential (PET-OMat) chose its cut.", "The values leave out spin–orbit coupling.", "The remaining notes are on the crystal's structure and ground state.", "The gap in r²SCAN+rVV10 is typically 20 to 30% too narrow, by our tests."], "caution": "Some of these results are doubtful; see the notes after them.", "structure": {"cell": {"a": 15.176, "b": 10.429, "c": 8.385, "beta": 103.35}, "sites": [["Ba", "4e", 0, 0.1645, 0.25], ["Ba", "8f", 0.1727, 0.4041, 0.7436], ["Se", "8f", 0.0374, 0.3986, 0.9995], ["Se", "8f", 0.1968, 0.295, 0.3857], ["I", "8f", 0.1325, 0.0983, 0.928]], "relaxed_in": "r²SCAN+rVV10", "starting_structure": "a calculated one from the Open Quantum Materials Database", "slab": {"atoms": 54, "thickness_A": 25.6, "surface_cell": {"a": 8.38, "b": 9.21, "gamma": 79.0}}}, "values": {"mean_surface_energy_J_per_m2": null, "ionisation_energy_eV": null, "electron_affinity_eV": null}, "ground_state": {"method": "r²SCAN+rVV10", "program": "dft", "energy_above_hull_meV_per_atom": 0, "magnetic_order": "none"}, "notes_on_the_results": {"notes": ["As cut, the slab has an electric field inside, from a polar cut or from charge that passes between its sides, and it wasn't relaxed. Another termination of this face needn't have one. Such a field tilts a slab's levels, and makes its energy depend on its thickness. So its figures are unreliable, and none is given as a value."], "on_the_method": {"known_error": "None applies, since it gives no value."}}, "run_times": {"this_property": ["The learned potential PET-OMat, first guess at the structure, which DFT may not use (18 atoms): 10 s on 4 vCPUs (Intel Xeon).", "The learned potential PET-OMat, screening and relaxations of candidate slabs, 3 runs (at most 128 atoms): from 78 s (1 face) to 5.9 min (15 faces) on 16 vCPUs, summing to 8.7 min.", "r²SCAN+rVV10 single point, 21 runs: from 20 s (36 atoms, 16 k-points) to 13 min (108 atoms, 15 k-points, cell with vacuum) on 16 vCPUs, summing to 52 min.", "r²SCAN+rVV10 single point, 3 runs (18 atoms): from 42 s (3×3×3 k-mesh) to 52 s (24 k-points) on 4 vCPUs (Intel Xeon), summing to 2.3 min.", "r²SCAN+rVV10 relaxation in a fixed cell, 9 runs (cell with vacuum): from 43 s (36 atoms, 4 k-points, 5 steps) to 6.4 min (54 atoms, 20 k-points, 4 steps) on 16 vCPUs (Intel Xeon), summing to 20 min.", "r²SCAN+rVV10 single point with band energies, 3 runs (54 atoms, cell with vacuum): from 65 s (9 k-points, bands at 14 k-points) to 5.4 min (9 k-points, bands at 17 k-points) on 16 vCPUs, summing to 9.0 min.", "r²SCAN+rVV10 single point with band energies, 2 runs (18 atoms, bands at 1 k-point): 27 s (12 k-points) and 33 s (18 k-points) on 4 vCPUs (Intel Xeon).", "HSE06 single point with band energies (18 atoms, 18 k-points, bands at 2 k-points): 35 s on 32 vCPUs (Intel Xeon).", "HSE06 single point, 4 runs (36 atoms, cell with vacuum): from 1.7 min to 4.3 min (both of those: 4 k-points) on 16 vCPUs, summing to 11 min.", "Together these used 28 vCPU-hours.", "These runs were for 6 cuts of its faces together."]}}